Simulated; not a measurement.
{"material": "amorphous Nb₀.₆Ga₀.₄O₂.₁ on 4H-SiC", "family": "amorphous insulators on GaN and silicon carbide", "design": {"channel": "4H-SiC", "host": "Nb", "guest": "Ga", "share": 0.4, "nitrogen": 0}, "what": "one periodic stack of amorphous Nb₀.₆Ga₀.₄O₂.₁ and 4H-SiC(0001), with two interfaces", "formula": "Ga13Nb19C120H24O79Si120", "method": "Quenched from the melt with the learned potential PET-MAD, and partly relaxed in r²SCAN with the channel's inner planes held. The barriers use this stack's line-up, HSE06 edges for the channel, and dielectric-dependent PBE0 edges for the vibrating glass. The channel is two mirrored halves, whose backs are capped with hydrogen and face each other across a gap.", "check_against_measurements": {"summary": "Barriers for holes were compared with 18 photoemission values from three groups, mostly of simple oxides on GaN. A change of insulator within one group's values was 0.63 eV off, against 1.03 eV for predicting no change, but among the metal oxides alone it was hardly better than predicting no change. Barriers for electrons failed the same check (1.6 eV off, no better than no change), and oxynitrides, the interface's own dipole and the other properties are unchecked.", "properties": {"barrier for holes": {"bar": "missed, with an error in a change of 0.63 eV, where 0.5 was allowed and predicting no change gives 1.03", "least_change_taken_as_resolved": "0.65 eV"}}, "failed": {"barrier for electrons": "an error in a change of 1.63 eV, against a bar of 0.50 and 1.60 for predicting no change"}}, "known_limit": "Against 12 measured cases on GaN and SiC, ten of this method's conduction edges were within about 0.8 eV, as often high as low. MgO's was about 3 eV too low, and that of an oxide of Al and Ti 1.5 eV too high. So a change in the barrier for electrons between insulators was no better than predicting none.", "caveats": ["By our own rule, a cell is partly crystallised if its cations' strongest Bragg peak is over half a perfect crystal's. Glassy ones have 0.15 to 0.4 of it, and some lie between.", "The hybrid's gaps of these glasses can miss those of real films by about 2 eV either way. Silica's is 9.9 eV against a measured 8.9 (Afanas'ev and Stesmans, 2000), and MgO's barriers on GaN are 2.3 eV for holes and 0.1 for electrons, against a measured 1.2 and 2.8 (Supardan and colleagues, 2019)."], "quench_ps": 14.1, "partly_crystallised": false, "strongest_bragg_peak_of_the_cations": 0.408, "barriers_ev": {"electrons": -0.769, "holes": 3.184}, "r2scan_gap_at_one_k_point_ev": 0.179, "largest_force_left_ev_angstrom": 0.315, "structure_from_learned_potential": {"lattice_angstrom": [[9.228, 5.328, 0.0], [-9.228, 5.328, 0.0], [0.0, 0.0, 48.198]], "sites_fractional": [["Si", 0.0014, 0.5003, 0.5689], ["Si", 0.1663, 0.8336, 0.5694], ["Si", 0.0002, 0.0004, 0.569], ["Si", 0.1663, 0.3341, 0.5689], ["Si", 0.3356, 0.6684, 0.5686], ["Si", 0.333, 0.1712, 0.5686], ["Si", 0.4998, 0.4999, 0.5682], ["Si", 0.666, 0.834, 0.5691], ["Si", 0.4992, 0.0006, 0.5693], ["Si", 0.667, 0.3384, 0.5695], ["Si", 0.837, 0.6676, 0.5692], ["Si", 0.8302, 0.1645, 0.5695], ["C", 0.1682, 0.6681, 0.5557], ["C", 0.3324, 0.0016, 0.5566], ["C", 0.1658, 0.1682, 0.5554], ["C", 0.3334, 0.5008, 0.5553], ["C", 0.5004, 0.8351, 0.5552], ["C", 0.5001, 0.3347, 0.555], ["C", 0.6686, 0.6672, 0.5562], ["C", 0.8327, 0.9995, 0.5557], ["C", 0.6651, 0.1686, 0.5564], ["C", 0.8356, 0.5012, 0.5555], ["C", 0.0013, 0.8338, 0.5558], ["C", 0.9986, 0.3321, 0.5562], ["Si", 0.1669, 0.667, 0.5166], ["Si", 0.333, 0.0001, 0.5169], ["Si", 0.1664, 0.1671, 0.5165], ["Si", 0.3332, 0.5, 0.5164], ["Si", 0.5001, 0.8337, 0.5165], ["Si", 0.5001, 0.3335, 0.5163], ["Si", 0.6672, 0.6669, 0.5168], ["Si", 0.8331, 0.9998, 0.5167], ["Si", 0.6663, 0.167, 0.517], ["Si", 0.8337, 0.5001, 0.5166], ["Si", 0.0002, 0.8331, 0.5167], ["Si", 0.9995, 0.3328, 0.5168], ["C", 0.1667, 0.5, 0.5034], ["C", 0.3333, 0.8333, 0.5034], ["C", 0.1667, 1.0, 0.5034], ["C", 0.3333, 0.3333, 0.5034], ["C", 0.5, 0.6667, 0.5034], ["C", 0.5, 0.1667, 0.5034], ["C", 0.6667, 0.5, 0.5034], ["C", 0.8333, 0.8333, 0.5034], ["C", 0.6667, 1.0, 0.5034], ["C", 0.8333, 0.3333, 0.5034], ["C", 0.0, 0.6667, 0.5034], ["C", 0.0, 0.1667, 0.5034], ["Si", 0.1667, 0.5, 0.4641], ["Si", 0.3333, 0.8333, 0.4641], ["Si", 0.1667, 1.0, 0.4641], ["Si", 0.3333, 0.3333, 0.4641], ["Si", 0.5, 0.6667, 0.4641], ["Si", 0.5, 0.1667, 0.4641], ["Si", 0.6667, 0.5, 0.4641], ["Si", 0.8333, 0.8333, 0.4641], ["Si", 0.6667, 1.0, 0.4641], ["Si", 0.8333, 0.3333, 0.4641], ["Si", 0.0, 0.6667, 0.4641], ["Si", 0.0, 0.1667, 0.4641], ["C", 0.1667, 0.6667, 0.451], ["C", 0.3333, 0.0, 0.451], ["C", 0.1667, 0.1667, 0.451], ["C", 0.3333, 0.5, 0.451], ["C", 0.5, 0.8333, 0.451], ["C", 0.5, 0.3333, 0.451], ["C", 0.6667, 0.6667, 0.451], ["C", 0.8333, 0.0, 0.451], ["C", 0.6667, 0.1667, 0.451], ["C", 0.8333, 0.5, 0.451], ["C", 0.0, 0.8333, 0.451], ["C", 0.0, 0.3333, 0.451], ["Si", 0.1667, 0.6667, 0.4118], ["Si", 0.3333, 0.0, 0.4118], ["Si", 0.1667, 0.1667, 0.4118], ["Si", 0.3333, 0.5, 0.4118], ["Si", 0.5, 0.8333, 0.4118], ["Si", 0.5, 0.3333, 0.4118], ["Si", 0.6667, 0.6667, 0.4118], ["Si", 0.8333, 0.0, 0.4118], ["Si", 0.6667, 0.1667, 0.4118], ["Si", 0.8333, 0.5, 0.4118], ["Si", 0.0, 0.8333, 0.4118], ["Si", 0.0, 0.3333, 0.4118], ["C", 1.0, 0.5, 0.3989], ["C", 0.1667, 0.8333, 0.3989], ["C", 0.0, 0.0, 0.3989], ["C", 0.1667, 0.3333, 0.3989], ["C", 0.3333, 0.6667, 0.3989], ["C", 0.3333, 0.1667, 0.3989], ["C", 0.5, 0.5, 0.3989], ["C", 0.6667, 0.8333, 0.3989], ["C", 0.5, 1.0, 0.3989], ["C", 0.6667, 0.3333, 0.3989], ["C", 0.8333, 0.6667, 0.3989], ["C", 0.8333, 0.1667, 0.3989], ["Si", 1.0, 0.5, 0.3596], ["Si", 0.1667, 0.8333, 0.3596], ["Si", 0.0, 0.0, 0.3596], ["Si", 0.1667, 0.3333, 0.3596], ["Si", 0.3333, 0.6667, 0.3596], ["Si", 0.3333, 0.1667, 0.3596], ["Si", 0.5, 0.5, 0.3596], ["Si", 0.6667, 0.8333, 0.3596], ["Si", 0.5, 1.0, 0.3596], ["Si", 0.6667, 0.3333, 0.3596], ["Si", 0.8333, 0.6667, 0.3596], ["Si", 0.8333, 0.1667, 0.3596], ["C", 0.1667, 0.6667, 0.3465], ["C", 0.3333, 0.0, 0.3465], ["C", 0.1667, 0.1667, 0.3465], ["C", 0.3333, 0.5, 0.3465], ["C", 0.5, 0.8333, 0.3465], ["C", 0.5, 0.3333, 0.3465], ["C", 0.6667, 0.6667, 0.3465], ["C", 0.8333, 0.0, 0.3465], ["C", 0.6667, 0.1667, 0.3465], ["C", 0.8333, 0.5, 0.3465], ["C", 0.0, 0.8333, 0.3465], ["C", 0.0, 0.3333, 0.3465], ["H", 0.1667, 0.6667, 0.3243], ["H", 0.3333, 0.0, 0.3243], ["H", 0.1667, 0.1667, 0.3243], ["H", 0.3333, 0.5, 0.3243], ["H", 0.5, 0.8333, 0.3243], ["H", 0.5, 0.3333, 0.3243], ["H", 0.6667, 0.6667, 0.3243], ["H", 0.8333, 0.0, 0.3243], ["H", 0.6667, 0.1667, 0.3243], ["H", 0.8333, 0.5, 0.3243], ["H", 0.0, 0.8333, 0.3243], ["H", 0.0, 0.3333, 0.3243], ["Si", 0.9985, 0.5033, 0.0001], ["Si", 0.1651, 0.8358, 0.9997], ["Si", 0.9997, 0.0002, 0.9995], ["Si", 0.1657, 0.3374, 0.0009], ["Si", 0.3322, 0.6689, 0.0015], ["Si", 0.3324, 0.1659, 0.0003], ["Si", 0.4967, 0.5037, 0.0009], ["Si", 0.6637, 0.8337, 0.002], ["Si", 0.4979, 0.9976, 0.0018], ["Si", 0.6602, 0.3278, 0.9978], ["Si", 0.8254, 0.6674, 0.9978], ["Si", 0.828, 0.163, 0.9991], ["C", 0.1644, 0.6692, 0.0132], ["C", 0.3305, 0.9996, 0.0138], ["C", 0.1655, 0.1685, 0.0124], ["C", 0.3311, 0.5014, 0.0141], ["C", 0.4981, 0.8324, 0.0144], ["C", 0.498, 0.335, 0.0122], ["C", 0.6646, 0.6672, 0.0137], ["C", 0.8334, 0.0, 0.013], ["C", 0.665, 0.1671, 0.0133], ["C", 0.8282, 0.5, 0.0104], ["C", 0.9953, 0.8309, 0.012], ["C", 0.9958, 0.3334, 0.0124], ["Si", 0.1662, 0.6674, 0.0523], ["Si", 0.3327, 0.9998, 0.0525], ["Si", 0.1665, 0.167, 0.052], ["Si", 0.3331, 0.5001, 0.0528], ["Si", 0.4997, 0.8331, 0.053], ["Si", 0.4998, 0.3334, 0.0518], ["Si", 0.6669, 0.6668, 0.0525], ["Si", 0.8337, 0.0003, 0.0522], ["Si", 0.6668, 0.1673, 0.0521], ["Si", 0.832, 0.5, 0.0512], ["Si", 0.9987, 0.8324, 0.0517], ["Si", 0.9989, 0.3332, 0.0519], ["C", 0.1667, 0.5, 0.0652], ["C", 0.3333, 0.8333, 0.0652], ["C", 0.1667, 1.0, 0.0652], ["C", 0.3333, 0.3333, 0.0652], ["C", 0.5, 0.6667, 0.0652], ["C", 0.5, 0.1667, 0.0652], ["C", 0.6667, 0.5, 0.0652], ["C", 0.8333, 0.8333, 0.0652], ["C", 0.6667, 1.0, 0.0652], ["C", 0.8333, 0.3333, 0.0652], ["C", 0.0, 0.6667, 0.0652], ["C", 0.0, 0.1667, 0.0652], ["Si", 0.1667, 0.5, 0.1045], ["Si", 0.3333, 0.8333, 0.1045], ["Si", 0.1667, 1.0, 0.1045], ["Si", 0.3333, 0.3333, 0.1045], ["Si", 0.5, 0.6667, 0.1045], ["Si", 0.5, 0.1667, 0.1045], ["Si", 0.6667, 0.5, 0.1045], ["Si", 0.8333, 0.8333, 0.1045], ["Si", 0.6667, 1.0, 0.1045], ["Si", 0.8333, 0.3333, 0.1045], ["Si", 0.0, 0.6667, 0.1045], ["Si", 0.0, 0.1667, 0.1045], ["C", 0.1667, 0.6667, 0.1176], ["C", 0.3333, 0.0, 0.1176], ["C", 0.1667, 0.1667, 0.1176], ["C", 0.3333, 0.5, 0.1176], ["C", 0.5, 0.8333, 0.1176], ["C", 0.5, 0.3333, 0.1176], ["C", 0.6667, 0.6667, 0.1176], ["C", 0.8333, 0.0, 0.1176], ["C", 0.6667, 0.1667, 0.1176], ["C", 0.8333, 0.5, 0.1176], ["C", 0.0, 0.8333, 0.1176], ["C", 0.0, 0.3333, 0.1176], ["Si", 0.1667, 0.6667, 0.1567], ["Si", 0.3333, 0.0, 0.1567], ["Si", 0.1667, 0.1667, 0.1567], ["Si", 0.3333, 0.5, 0.1567], ["Si", 0.5, 0.8333, 0.1567], ["Si", 0.5, 0.3333, 0.1567], ["Si", 0.6667, 0.6667, 0.1567], ["Si", 0.8333, 0.0, 0.1567], ["Si", 0.6667, 0.1667, 0.1567], ["Si", 0.8333, 0.5, 0.1567], ["Si", 0.0, 0.8333, 0.1567], ["Si", 0.0, 0.3333, 0.1567], ["C", 1.0, 0.5, 0.1697], ["C", 0.1667, 0.8333, 0.1697], ["C", 0.0, 0.0, 0.1697], ["C", 0.1667, 0.3333, 0.1697], ["C", 0.3333, 0.6667, 0.1697], ["C", 0.3333, 0.1667, 0.1697], ["C", 0.5, 0.5, 0.1697], ["C", 0.6667, 0.8333, 0.1697], ["C", 0.5, 1.0, 0.1697], ["C", 0.6667, 0.3333, 0.1697], ["C", 0.8333, 0.6667, 0.1697], ["C", 0.8333, 0.1667, 0.1697], ["Si", 1.0, 0.5, 0.209], ["Si", 0.1667, 0.8333, 0.209], ["Si", 0.0, 0.0, 0.209], ["Si", 0.1667, 0.3333, 0.209], ["Si", 0.3333, 0.6667, 0.209], ["Si", 0.3333, 0.1667, 0.209], ["Si", 0.5, 0.5, 0.209], ["Si", 0.6667, 0.8333, 0.209], ["Si", 0.5, 1.0, 0.209], ["Si", 0.6667, 0.3333, 0.209], ["Si", 0.8333, 0.6667, 0.209], ["Si", 0.8333, 0.1667, 0.209], ["C", 0.1667, 0.6667, 0.222], ["C", 0.3333, 0.0, 0.222], ["C", 0.1667, 0.1667, 0.222], ["C", 0.3333, 0.5, 0.222], ["C", 0.5, 0.8333, 0.222], ["C", 0.5, 0.3333, 0.222], ["C", 0.6667, 0.6667, 0.222], ["C", 0.8333, 0.0, 0.222], ["C", 0.6667, 0.1667, 0.222], ["C", 0.8333, 0.5, 0.222], ["C", 0.0, 0.8333, 0.222], ["C", 0.0, 0.3333, 0.222], ["H", 0.1667, 0.6667, 0.2442], ["H", 0.3333, 0.0, 0.2442], ["H", 0.1667, 0.1667, 0.2442], ["H", 0.3333, 0.5, 0.2442], ["H", 0.5, 0.8333, 0.2442], ["H", 0.5, 0.3333, 0.2442], ["H", 0.6667, 0.6667, 0.2442], ["H", 0.8333, 0.0, 0.2442], ["H", 0.6667, 0.1667, 0.2442], ["H", 0.8333, 0.5, 0.2442], ["H", 0.0, 0.8333, 0.2442], ["H", 0.0, 0.3333, 0.2442], ["Ga", 0.2113, 0.7618, 0.7926], ["O", 0.8478, 0.6639, 0.6032], ["O", 0.3188, 0.179, 0.8659], ["O", 0.1671, 0.828, 0.6039], ["O", 0.6847, 0.8329, 0.9192], ["Ga", 0.0049, 0.6977, 0.6294], ["Nb", 0.1565, 0.0001, 0.8689], ["O", 0.7962, 0.6717, 0.9632], ["O", 0.4998, 0.5136, 0.7992], ["O", 0.7811, 0.6951, 0.8112], ["O", 0.0183, 0.0775, 0.8726], ["O", 0.179, 0.1872, 0.9259], ["Nb", 0.0654, 0.2209, 0.9036], ["O", 0.5975, 0.0546, 0.9194], ["O", 0.9482, 0.3922, 0.859], ["O", 0.2726, 0.5941, 0.8488], ["Nb", 0.0861, 0.4453, 0.831], ["O", 0.0048, 0.8468, 0.6544], ["O", 0.7827, 0.0768, 0.7558], ["O", 0.5037, 0.8324, 0.6454], ["O", 0.9017, 0.2798, 0.8128], ["O", 0.5324, 0.7542, 0.8162], ["O", 0.6674, 0.3628, 0.6025], ["O", 0.1743, 0.3651, 0.9669], ["O", 0.2203, 0.1804, 0.7667], ["Nb", 0.1426, 0.4838, 0.6312], ["O", 0.8497, 0.5465, 0.6496], ["O", 0.8689, 0.0802, 0.9122], ["O", 0.5125, 0.5561, 0.9114], ["O", 0.9273, 0.6695, 0.7085], ["O", 0.0056, 0.9962, 0.6019], ["Ga", 0.4825, 0.3257, 0.8474], ["Nb", 0.9322, 0.8736, 0.8042], ["Nb", 0.6809, 0.5005, 0.6321], ["O", 0.1756, 0.1703, 0.6508], ["Ga", 0.6332, 0.6704, 0.8356], ["O", 0.845, 0.0074, 0.6521], ["Nb", 0.6399, 0.6718, 0.9419], ["O", 0.3448, 0.7335, 0.774], ["O", 0.331, 0.4972, 0.6434], ["Ga", 0.799, 0.9568, 0.8801], ["O", 0.4907, 0.9918, 0.6034], ["Ga", 0.4469, 0.0791, 0.8022], ["O", 0.3535, 0.0213, 0.7682], ["O", 0.3346, 0.1498, 0.9664], ["Ga", 0.7182, 0.005, 0.9402], ["O", 0.6574, 0.832, 0.9677], ["O", 0.7429, 0.7901, 0.8632], ["Ga", 0.7954, 0.1101, 0.7918], ["Ga", 0.5083, 0.6725, 0.6258], ["Ga", 0.5089, 0.136, 0.9477], ["O", 0.4982, 0.9877, 0.9686], ["Nb", 0.3805, 0.5643, 0.8853], ["O", 0.089, 0.5853, 0.8092], ["Nb", 0.1733, 0.9923, 0.7556], ["O", 0.6359, 0.1232, 0.8092], ["O", 0.3309, 0.9733, 0.6555], ["O", 0.026, 0.3618, 0.6544], ["O", 0.6696, 0.3605, 0.8475], ["Ga", 0.8005, 0.9279, 0.7432], ["O", 0.3317, 0.1912, 0.6021], ["Nb", 0.326, 0.3123, 0.6312], ["O", 0.3407, 0.6683, 0.6026], ["Nb", 0.3188, 0.3435, 0.7911], ["O", 0.821, 0.1476, 0.9657], ["Nb", 0.9756, 0.8344, 0.695], ["O", 0.8159, 0.1512, 0.6029], ["O", 0.3212, 0.6602, 0.9677], ["O", 0.3615, 0.0508, 0.9206], ["O", 0.4941, 0.5052, 0.8547], ["O", 0.3224, 0.4719, 0.7634], ["Nb", 0.7005, 0.0254, 0.6339], ["O", 0.5335, 0.1055, 0.863], ["O", 0.2547, 0.8916, 0.8753], ["O", 0.1639, 0.8522, 0.9654], ["O", 0.1872, 0.3431, 0.8161], ["O", 0.0201, 0.9997, 0.9656], ["O", 0.9581, 0.9339, 0.7645], ["O", 0.8542, 0.9906, 0.8097], ["O", 0.4973, 0.5, 0.6023], ["O", 0.04, 0.3699, 0.9187], ["Nb", 0.4714, 0.6623, 0.7773], ["O", 0.1721, 0.3425, 0.6031], ["Nb", 0.4497, 0.9767, 0.8902], ["O", 0.6493, 0.6472, 0.6444], ["O", 0.4111, 0.2327, 0.8116], ["Nb", 0.1664, 0.9992, 0.9413], ["O", 0.0752, 0.9286, 0.8334], ["O", 0.5016, 0.5316, 0.9671], ["O", 0.6414, 0.3077, 0.9641], ["O", 0.0774, 0.9206, 0.9073], ["O", 0.6535, 0.8308, 0.6027], ["Ga", 0.0048, 0.0126, 0.6385], ["Nb", 0.1664, 0.5095, 0.9456], ["O", 0.4971, 0.3523, 0.6488], ["O", 0.0142, 0.5042, 0.6027], ["O", 0.67, 0.1382, 0.6542], ["Nb", 0.7509, 0.2376, 0.8442], ["O", 0.0894, 0.8265, 0.7823], ["O", 0.8509, 0.8933, 0.7098], ["O", 0.4731, 0.8152, 0.8755], ["O", 0.1512, 0.9609, 0.7181], ["O", 0.2296, 0.3804, 0.8817], ["O", 0.2885, 0.6135, 0.9131], ["Ga", 0.4091, 0.7866, 0.8385], ["O", 0.1663, 0.6744, 0.6448], ["Nb", 0.3448, 0.8605, 0.6324], ["O", 0.7626, 0.091, 0.8617], ["O", 0.6302, 0.7622, 0.7559], ["O", 0.0207, 0.5206, 0.9657], ["O", 0.3415, 0.8911, 0.8194]]}, "structure_after_r2scan": {"lattice_angstrom": [[9.228, 5.328, 0.0], [-9.228, 5.328, 0.0], [0.0, 0.0, 48.198]], "sites_fractional": [["Si", 0.9973, 0.4986, 0.5684], ["Si", 0.1632, 0.8312, 0.5691], ["Si", 0.9961, 0.9986, 0.5687], ["Si", 0.1625, 0.3312, 0.5683], ["Si", 0.3312, 0.6662, 0.5683], ["Si", 0.3291, 0.1687, 0.568], ["Si", 0.4959, 0.4972, 0.5679], ["Si", 0.6614, 0.8317, 0.5691], ["Si", 0.4933, 0.997, 0.5695], ["Si", 0.6627, 0.3358, 0.5691], ["Si", 0.832, 0.6651, 0.5686], ["Si", 0.8255, 0.1617, 0.5694], ["C", 0.1646, 0.666, 0.5556], ["C", 0.3289, 0.9996, 0.5565], ["C", 0.1623, 0.1657, 0.5552], ["C", 0.3298, 0.4988, 0.5555], ["C", 0.4965, 0.8332, 0.5554], ["C", 0.4965, 0.3324, 0.5549], ["C", 0.6644, 0.6655, 0.5562], ["C", 0.8289, 0.9976, 0.5558], ["C", 0.6606, 0.1658, 0.5568], ["C", 0.8317, 0.499, 0.5554], ["C", 0.998, 0.832, 0.556], ["C", 0.9948, 0.3299, 0.5563], ["Si", 0.1664, 0.6667, 0.5165], ["Si", 0.3325, 0.9998, 0.5168], ["Si", 0.1658, 0.1666, 0.5164], ["Si", 0.3328, 0.4998, 0.5164], ["Si", 0.4995, 0.8336, 0.5165], ["Si", 0.4995, 0.3331, 0.5162], ["Si", 0.6665, 0.6666, 0.5167], ["Si", 0.8324, 0.9994, 0.5167], ["Si", 0.6653, 0.1663, 0.517], ["Si", 0.8332, 0.4997, 0.5165], ["Si", 0.9998, 0.8329, 0.5167], ["Si", 0.9988, 0.3323, 0.5167], ["C", 0.1667, 0.5, 0.5034], ["C", 0.3333, 0.8333, 0.5034], ["C", 0.1667, 1.0, 0.5034], ["C", 0.3333, 0.3333, 0.5034], ["C", 0.5, 0.6667, 0.5034], ["C", 0.5, 0.1667, 0.5034], ["C", 0.6667, 0.5, 0.5034], ["C", 0.8333, 0.8333, 0.5034], ["C", 0.6667, 1.0, 0.5034], ["C", 0.8333, 0.3333, 0.5034], ["C", 0.0, 0.6667, 0.5034], ["C", 0.0, 0.1667, 0.5034], ["Si", 0.1667, 0.5, 0.4641], ["Si", 0.3333, 0.8333, 0.4641], ["Si", 0.1667, 1.0, 0.4641], ["Si", 0.3333, 0.3333, 0.4641], ["Si", 0.5, 0.6667, 0.4641], ["Si", 0.5, 0.1667, 0.4641], ["Si", 0.6667, 0.5, 0.4641], ["Si", 0.8333, 0.8333, 0.4641], ["Si", 0.6667, 1.0, 0.4641], ["Si", 0.8333, 0.3333, 0.4641], ["Si", 0.0, 0.6667, 0.4641], ["Si", 0.0, 0.1667, 0.4641], ["C", 0.1667, 0.6667, 0.451], ["C", 0.3333, 0.0, 0.451], ["C", 0.1667, 0.1667, 0.451], ["C", 0.3333, 0.5, 0.451], ["C", 0.5, 0.8333, 0.451], ["C", 0.5, 0.3333, 0.451], ["C", 0.6667, 0.6667, 0.451], ["C", 0.8333, 0.0, 0.451], ["C", 0.6667, 0.1667, 0.451], ["C", 0.8333, 0.5, 0.451], ["C", 0.0, 0.8333, 0.451], ["C", 0.0, 0.3333, 0.451], ["Si", 0.1667, 0.6667, 0.4118], ["Si", 0.3333, 0.0, 0.4118], ["Si", 0.1667, 0.1667, 0.4118], ["Si", 0.3333, 0.5, 0.4118], ["Si", 0.5, 0.8333, 0.4118], ["Si", 0.5, 0.3333, 0.4118], ["Si", 0.6667, 0.6667, 0.4118], ["Si", 0.8333, 0.0, 0.4118], ["Si", 0.6667, 0.1667, 0.4118], ["Si", 0.8333, 0.5, 0.4118], ["Si", 0.0, 0.8333, 0.4118], ["Si", 0.0, 0.3333, 0.4118], ["C", 1.0, 0.5, 0.3989], ["C", 0.1667, 0.8333, 0.3989], ["C", 0.0, 0.0, 0.3989], ["C", 0.1667, 0.3333, 0.3989], ["C", 0.3333, 0.6667, 0.3989], ["C", 0.3333, 0.1667, 0.3989], ["C", 0.5, 0.5, 0.3989], ["C", 0.6667, 0.8333, 0.3989], ["C", 0.5, 1.0, 0.3989], ["C", 0.6667, 0.3333, 0.3989], ["C", 0.8333, 0.6667, 0.3989], ["C", 0.8333, 0.1667, 0.3989], ["Si", 1.0, 0.5, 0.3596], ["Si", 0.1667, 0.8333, 0.3596], ["Si", 0.0, 0.0, 0.3596], ["Si", 0.1667, 0.3333, 0.3596], ["Si", 0.3333, 0.6667, 0.3596], ["Si", 0.3333, 0.1667, 0.3596], ["Si", 0.5, 0.5, 0.3596], ["Si", 0.6667, 0.8333, 0.3596], ["Si", 0.5, 1.0, 0.3596], ["Si", 0.6667, 0.3333, 0.3596], ["Si", 0.8333, 0.6667, 0.3596], ["Si", 0.8333, 0.1667, 0.3596], ["C", 0.1667, 0.6667, 0.3465], ["C", 0.3333, 0.0, 0.3465], ["C", 0.1667, 0.1667, 0.3465], ["C", 0.3333, 0.5, 0.3465], ["C", 0.5, 0.8333, 0.3465], ["C", 0.5, 0.3333, 0.3465], ["C", 0.6667, 0.6667, 0.3465], ["C", 0.8333, 0.0, 0.3465], ["C", 0.6667, 0.1667, 0.3465], ["C", 0.8333, 0.5, 0.3465], ["C", 0.0, 0.8333, 0.3465], ["C", 0.0, 0.3333, 0.3465], ["H", 0.1667, 0.6667, 0.3243], ["H", 0.3333, 0.0, 0.3243], ["H", 0.1667, 0.1667, 0.3243], ["H", 0.3333, 0.5, 0.3243], ["H", 0.5, 0.8333, 0.3243], ["H", 0.5, 0.3333, 0.3243], ["H", 0.6667, 0.6667, 0.3243], ["H", 0.8333, 0.0, 0.3243], ["H", 0.6667, 0.1667, 0.3243], ["H", 0.8333, 0.5, 0.3243], ["H", 0.0, 0.8333, 0.3243], ["H", 0.0, 0.3333, 0.3243], ["Si", 0.0033, 0.5017, 0.9996], ["Si", 0.1694, 0.837, 0.9998], ["Si", 0.0039, 0.0009, 0.9991], ["Si", 0.1692, 0.3357, 0.0016], ["Si", 0.3355, 0.6691, 0.001], ["Si", 0.3363, 0.1673, 0.0003], ["Si", 0.502, 0.5046, 0.0004], ["Si", 0.6664, 0.8337, 0.0013], ["Si", 0.4998, 0.9974, 0.0018], ["Si", 0.6646, 0.3277, 0.9978], ["Si", 0.8319, 0.667, 0.9989], ["Si", 0.8326, 0.1629, 0.9989], ["C", 0.1677, 0.6693, 0.0127], ["C", 0.3336, 0.0007, 0.0139], ["C", 0.1685, 0.1679, 0.0126], ["C", 0.3351, 0.5018, 0.0137], ["C", 0.5008, 0.8321, 0.0141], ["C", 0.5022, 0.3358, 0.012], ["C", 0.6689, 0.668, 0.0135], ["C", 0.8364, 0.9995, 0.0125], ["C", 0.6685, 0.1664, 0.013], ["C", 0.8331, 0.499, 0.0104], ["C", 0.9997, 0.8323, 0.012], ["C", 0.9994, 0.3329, 0.0124], ["Si", 0.1668, 0.6675, 0.0521], ["Si", 0.3331, 1.0, 0.0525], ["Si", 0.1668, 0.1667, 0.0522], ["Si", 0.3339, 0.5004, 0.0526], ["Si", 0.5, 0.8328, 0.0528], ["Si", 0.5005, 0.3337, 0.0518], ["Si", 0.6673, 0.6669, 0.0525], ["Si", 0.8341, 0.9999, 0.052], ["Si", 0.6673, 0.1671, 0.052], ["Si", 0.833, 0.4995, 0.0513], ["Si", 0.9995, 0.8329, 0.0518], ["Si", 0.9992, 0.333, 0.052], ["C", 0.1667, 0.5, 0.0652], ["C", 0.3333, 0.8333, 0.0652], ["C", 0.1667, 1.0, 0.0652], ["C", 0.3333, 0.3333, 0.0652], ["C", 0.5, 0.6667, 0.0652], ["C", 0.5, 0.1667, 0.0652], ["C", 0.6667, 0.5, 0.0652], ["C", 0.8333, 0.8333, 0.0652], ["C", 0.6667, 1.0, 0.0652], ["C", 0.8333, 0.3333, 0.0652], ["C", 0.0, 0.6667, 0.0652], ["C", 0.0, 0.1667, 0.0652], ["Si", 0.1667, 0.5, 0.1045], ["Si", 0.3333, 0.8333, 0.1045], ["Si", 0.1667, 1.0, 0.1045], ["Si", 0.3333, 0.3333, 0.1045], ["Si", 0.5, 0.6667, 0.1045], ["Si", 0.5, 0.1667, 0.1045], ["Si", 0.6667, 0.5, 0.1045], ["Si", 0.8333, 0.8333, 0.1045], ["Si", 0.6667, 1.0, 0.1045], ["Si", 0.8333, 0.3333, 0.1045], ["Si", 0.0, 0.6667, 0.1045], ["Si", 0.0, 0.1667, 0.1045], ["C", 0.1667, 0.6667, 0.1176], ["C", 0.3333, 0.0, 0.1176], ["C", 0.1667, 0.1667, 0.1176], ["C", 0.3333, 0.5, 0.1176], ["C", 0.5, 0.8333, 0.1176], ["C", 0.5, 0.3333, 0.1176], ["C", 0.6667, 0.6667, 0.1176], ["C", 0.8333, 0.0, 0.1176], ["C", 0.6667, 0.1667, 0.1176], ["C", 0.8333, 0.5, 0.1176], ["C", 0.0, 0.8333, 0.1176], ["C", 0.0, 0.3333, 0.1176], ["Si", 0.1667, 0.6667, 0.1567], ["Si", 0.3333, 0.0, 0.1567], ["Si", 0.1667, 0.1667, 0.1567], ["Si", 0.3333, 0.5, 0.1567], ["Si", 0.5, 0.8333, 0.1567], ["Si", 0.5, 0.3333, 0.1567], ["Si", 0.6667, 0.6667, 0.1567], ["Si", 0.8333, 0.0, 0.1567], ["Si", 0.6667, 0.1667, 0.1567], ["Si", 0.8333, 0.5, 0.1567], ["Si", 0.0, 0.8333, 0.1567], ["Si", 0.0, 0.3333, 0.1567], ["C", 1.0, 0.5, 0.1697], ["C", 0.1667, 0.8333, 0.1697], ["C", 0.0, 0.0, 0.1697], ["C", 0.1667, 0.3333, 0.1697], ["C", 0.3333, 0.6667, 0.1697], ["C", 0.3333, 0.1667, 0.1697], ["C", 0.5, 0.5, 0.1697], ["C", 0.6667, 0.8333, 0.1697], ["C", 0.5, 1.0, 0.1697], ["C", 0.6667, 0.3333, 0.1697], ["C", 0.8333, 0.6667, 0.1697], ["C", 0.8333, 0.1667, 0.1697], ["Si", 1.0, 0.5, 0.209], ["Si", 0.1667, 0.8333, 0.209], ["Si", 0.0, 0.0, 0.209], ["Si", 0.1667, 0.3333, 0.209], ["Si", 0.3333, 0.6667, 0.209], ["Si", 0.3333, 0.1667, 0.209], ["Si", 0.5, 0.5, 0.209], ["Si", 0.6667, 0.8333, 0.209], ["Si", 0.5, 1.0, 0.209], ["Si", 0.6667, 0.3333, 0.209], ["Si", 0.8333, 0.6667, 0.209], ["Si", 0.8333, 0.1667, 0.209], ["C", 0.1667, 0.6667, 0.222], ["C", 0.3333, 0.0, 0.222], ["C", 0.1667, 0.1667, 0.222], ["C", 0.3333, 0.5, 0.222], ["C", 0.5, 0.8333, 0.222], ["C", 0.5, 0.3333, 0.222], ["C", 0.6667, 0.6667, 0.222], ["C", 0.8333, 0.0, 0.222], ["C", 0.6667, 0.1667, 0.222], ["C", 0.8333, 0.5, 0.222], ["C", 0.0, 0.8333, 0.222], ["C", 0.0, 0.3333, 0.222], ["H", 0.1667, 0.6667, 0.2442], ["H", 0.3333, 0.0, 0.2442], ["H", 0.1667, 0.1667, 0.2442], ["H", 0.3333, 0.5, 0.2442], ["H", 0.5, 0.8333, 0.2442], ["H", 0.5, 0.3333, 0.2442], ["H", 0.6667, 0.6667, 0.2442], ["H", 0.8333, 0.0, 0.2442], ["H", 0.6667, 0.1667, 0.2442], ["H", 0.8333, 0.5, 0.2442], ["H", 0.0, 0.8333, 0.2442], ["H", 0.0, 0.3333, 0.2442], ["Ga", 0.2817, 0.7482, 0.7971], ["O", 0.8375, 0.6593, 0.6028], ["O", 0.3562, 0.1798, 0.866], ["O", 0.1641, 0.8216, 0.604], ["O", 0.7433, 0.8485, 0.9197], ["Ga", 0.9922, 0.6809, 0.627], ["Nb", 0.1951, 0.0037, 0.8704], ["O", 0.8142, 0.6697, 0.9639], ["O", 0.5788, 0.5198, 0.8016], ["O", 0.8569, 0.6884, 0.8147], ["O", 0.0455, 0.0672, 0.8714], ["O", 0.1957, 0.195, 0.9216], ["Nb", 0.0904, 0.235, 0.8981], ["O", 0.6227, 0.0542, 0.9211], ["O", 0.0077, 0.3511, 0.8615], ["O", 0.3659, 0.6073, 0.8475], ["Nb", 0.1683, 0.4298, 0.8353], ["O", 0.0017, 0.8382, 0.6509], ["O", 0.8782, 0.082, 0.7548], ["O", 0.483, 0.8167, 0.6454], ["O", 0.9785, 0.2741, 0.8141], ["O", 0.6169, 0.7597, 0.8162], ["O", 0.6595, 0.3583, 0.6023], ["O", 0.1794, 0.3564, 0.967], ["O", 0.2976, 0.1761, 0.7682], ["Nb", 0.1336, 0.4724, 0.6305], ["O", 0.8386, 0.5359, 0.6484], ["O", 0.8951, 0.1021, 0.9078], ["O", 0.5753, 0.5656, 0.9104], ["O", 0.037, 0.7027, 0.699], ["O", 0.9987, 0.9981, 0.6017], ["Ga", 0.5423, 0.3039, 0.8496], ["Nb", 0.0026, 0.863, 0.8038], ["Nb", 0.6687, 0.4926, 0.6318], ["O", 0.1625, 0.1545, 0.6508], ["Ga", 0.6904, 0.6451, 0.8358], ["O", 0.8274, 0.998, 0.6518], ["Nb", 0.6659, 0.6753, 0.9428], ["O", 0.4135, 0.7203, 0.777], ["O", 0.3198, 0.4865, 0.6433], ["Ga", 0.8311, 0.9418, 0.8807], ["O", 0.476, 0.9816, 0.6039], ["Ga", 0.5208, 0.0765, 0.8021], ["O", 0.432, 0.0171, 0.7687], ["O", 0.3384, 0.1564, 0.9662], ["Ga", 0.7598, 0.0157, 0.9382], ["O", 0.6642, 0.8313, 0.9667], ["O", 0.7638, 0.7677, 0.8655], ["Ga", 0.8791, 0.1112, 0.7907], ["Ga", 0.4964, 0.662, 0.6252], ["Ga", 0.5348, 0.1365, 0.9468], ["O", 0.4941, 0.984, 0.9688], ["Nb", 0.4335, 0.5647, 0.8843], ["O", 0.1637, 0.5717, 0.815], ["Nb", 0.2507, 0.9852, 0.7562], ["O", 0.7139, 0.1267, 0.8065], ["O", 0.2833, 0.9326, 0.6613], ["O", 0.0134, 0.3482, 0.653], ["O", 0.7373, 0.3495, 0.8456], ["Ga", 0.8919, 0.9328, 0.7405], ["O", 0.3252, 0.185, 0.6018], ["Nb", 0.3126, 0.2993, 0.631], ["O", 0.3339, 0.6658, 0.6027], ["Nb", 0.3998, 0.3415, 0.7908], ["O", 0.835, 0.1516, 0.9653], ["Nb", 0.0918, 0.872, 0.6874], ["O", 0.8056, 0.1459, 0.6029], ["O", 0.3274, 0.6599, 0.9668], ["O", 0.386, 0.0562, 0.9205], ["O", 0.5501, 0.4815, 0.8566], ["O", 0.4203, 0.4725, 0.7627], ["Nb", 0.6852, 0.0149, 0.6323], ["O", 0.5638, 0.1091, 0.8647], ["O", 0.2839, 0.8853, 0.8774], ["O", 0.1706, 0.855, 0.9653], ["O", 0.2616, 0.3425, 0.8145], ["O", 0.028, 0.0047, 0.9648], ["O", 0.0343, 0.9189, 0.7638], ["O", 0.9261, 0.9816, 0.8084], ["O", 0.4907, 0.4949, 0.6022], ["O", 0.0723, 0.3859, 0.9155], ["Nb", 0.5546, 0.6671, 0.7778], ["O", 0.1656, 0.3358, 0.6028], ["Nb", 0.4773, 0.9748, 0.8912], ["O", 0.636, 0.6385, 0.6443], ["O", 0.4856, 0.2294, 0.8123], ["Nb", 0.1822, 0.0072, 0.9423], ["O", 0.1371, 0.9307, 0.8345], ["O", 0.5156, 0.5348, 0.9665], ["O", 0.6516, 0.3092, 0.964], ["O", 0.1042, 0.9226, 0.9082], ["O", 0.644, 0.8269, 0.6029], ["Ga", 0.9847, 0.998, 0.6383], ["Nb", 0.179, 0.501, 0.9461], ["O", 0.4842, 0.3414, 0.6484], ["O", 0.007, 0.5037, 0.6025], ["O", 0.6321, 0.1107, 0.6531], ["Nb", 0.8181, 0.229, 0.8424], ["O", 0.1661, 0.8166, 0.7849], ["O", 0.9698, 0.9258, 0.708], ["O", 0.5163, 0.8186, 0.8786], ["O", 0.2519, 0.9741, 0.7197], ["O", 0.2584, 0.3855, 0.8735], ["O", 0.3367, 0.5852, 0.9135], ["Ga", 0.5085, 0.8045, 0.8396], ["O", 0.1596, 0.6631, 0.6439], ["Nb", 0.3315, 0.8506, 0.6333], ["O", 0.7773, 0.0543, 0.8577], ["O", 0.7129, 0.7721, 0.7561], ["O", 0.0284, 0.5084, 0.9652], ["O", 0.4235, 0.893, 0.8209]]}, "definitions": "The barrier for holes is the channel's valence edge less the insulator's, and that for electrons is the insulator's conduction edge less the channel's. By our own rule, the glass's valence edge passes over one filled level for every 20 anions, which in oxides usually puts it 0.2 to 0.7 eV under the highest, and with nitrogen can put it further. Its conduction edge passes over up to as many empty levels that are spread over fewer than ten atoms.", "run_times": ["r²SCAN and HSE06 on the channel's crystal (8 atoms): 8 s on 16 vCPUs (Intel Xeon).", "melt, quench and vibrations of the glass with PET-MAD, 6 runs (105 atoms): 1,709 to 2,204 s each on 4 vCPUs (AMD EPYC, Intel Xeon).", "r²SCAN relaxation of the glass in the DFT code, 6 runs (105 atoms): 209 to 713 s each on 16 vCPUs (AMD EPYC).", "levels of the glass in the DFT code, once with HSE06 and twice with dielectric-dependent PBE0, 6 runs (105 atoms): 362 to 730 s each on 16 vCPUs (AMD EPYC, Intel Xeon).", "melt and quench of the insulator on the channel with PET-MAD, 10 runs (279 atoms): 1,047 to 1,952 s each on 16 vCPUs (AMD EPYC, Intel Xeon).", "r²SCAN relaxation of the stack in the DFT code, 10 runs (375 atoms): 314 to 676 s each on 16 vCPUs (AMD EPYC, Intel Xeon)."]}